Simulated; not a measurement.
{"series": "Responses to fields and strains: HfO2 with 4 Al on cation sites and 2 anion vacancies, in a cell of 32 formula units, stress-free", "what_changes": "the dopants' arrangement", "about": "These values are gathered from the members' own records, and the series may have further members that aren't given here. A pair of members is compared in the methods that have both. The methods disagree on it if two put it in opposite orders, each by more than any stated margin, and it's otherwise too close to tell if one is within that margin. Signs are counted likewise. A percentage is null where the mean size is within the margin. Agreement between methods doesn't show that they're right.", "quantities": [{"quantity": "the polar phase's mean static permittivity", "methods_and_checks": ["DFT, for one domain at 0 K, from structures that the learned potential PET-MAD proposed. Each functional has its own relaxations. Against measurements, the static permittivity of stress-free cells in r²SCAN+rVV10 had errors of −31 to +145% (8 values) in HfO2 and its alloys and −11 to +27% (6 values) in ZrO2 and its alloys."], "members": [{"member": "in quasi-random arrangement 1", "note": "Its own record lists a doubt. Of two searches for the stress-free polar phase, before any neutral vacancy was added, the less distorted cell was kept, which lay 17% of the way to another phase or variant. The other, at 26%, was 27 meV per formula unit lower in r²SCAN+rVV10.", "r²SCAN+rVV10": 23.3, "r²SCAN": 24.0, "PBEsol": 24.6, "LDA": 22.6, "HSE06": 23.4}, {"member": "in quasi-random arrangement 2", "r²SCAN+rVV10": 21.3, "r²SCAN": 21.9, "PBEsol": 22.6, "LDA": 22.3, "HSE06": 21.2}, {"member": "in quasi-random arrangement 3", "note": "In r²SCAN and HSE06 the polar cell lies 31 to 33% of the way from the pure phase to the tetragonal phase, so its piezoelectric constants can be far from an undistorted one's.", "r²SCAN+rVV10": 25.9, "r²SCAN": 26.1, "PBEsol": 28.5, "LDA": 28.2, "HSE06": 24.8}, {"member": "clustered on neighbouring sites", "r²SCAN+rVV10": 19.9, "r²SCAN": 20.5, "PBEsol": 21.2, "LDA": 20.3, "HSE06": 19.9}, {"member": "filling adjacent cation planes in turn, normal to the polar phase's a axis", "note": "In r²SCAN and HSE06 the polar cell lies 26 to 29% of the way from the pure phase to the tetragonal phase, so its piezoelectric constants can be far from an undistorted one's.", "r²SCAN+rVV10": 22.9, "r²SCAN": 23.5, "PBEsol": 24.7, "LDA": 25.6, "HSE06": 24.0}, {"member": "filling adjacent cation planes in turn, normal to the polar phase's b axis", "r²SCAN+rVV10": 21.7, "r²SCAN": 22.7, "PBEsol": 23.2, "LDA": 21.1, "HSE06": 22.6}, {"member": "filling adjacent cation planes in turn, normal to the polar phase's c axis", "r²SCAN+rVV10": 21.5, "r²SCAN": 22.2, "PBEsol": 22.9, "LDA": 21.8, "HSE06": 21.8}], "agreement": {"margin": 0.2, "all methods": {"on_each_member's_sign": {"agree": 7, "disagree": 0}, "on_each_pair's_order": {"agree": 17, "disagree": 4}}, "r²SCAN against r²SCAN+rVV10": {"on_each_member's_sign": {"agree": 7, "disagree": 0}, "on_each_pair's_order": {"agree": 19, "disagree": 0, "too_close_to_tell": 2}, "mean_difference": 0.629, "mean_absolute_difference_as_percent_of_the_mean_size": 2.8, "mean_absolute_difference_in_changes_between_members_as_percent_of_their_mean_size": 11.5}, "PBEsol against r²SCAN+rVV10": {"on_each_member's_sign": {"agree": 7, "disagree": 0}, "on_each_pair's_order": {"agree": 18, "disagree": 0, "too_close_to_tell": 3}, "mean_difference": 1.6, "mean_absolute_difference_as_percent_of_the_mean_size": 7.2, "mean_absolute_difference_in_changes_between_members_as_percent_of_their_mean_size": 21.8}, "LDA against r²SCAN+rVV10": {"on_each_member's_sign": {"agree": 7, "disagree": 0}, "on_each_pair's_order": {"agree": 17, "disagree": 2, "too_close_to_tell": 2}, "mean_difference": 0.771, "mean_absolute_difference_as_percent_of_the_mean_size": 5.1, "mean_absolute_difference_in_changes_between_members_as_percent_of_their_mean_size": 71.4}, "HSE06 against r²SCAN+rVV10": {"on_each_member's_sign": {"agree": 7, "disagree": 0}, "on_each_pair's_order": {"agree": 18, "disagree": 1, "too_close_to_tell": 2}, "mean_difference": 0.171, "mean_absolute_difference_as_percent_of_the_mean_size": 2.3, "mean_absolute_difference_in_changes_between_members_as_percent_of_their_mean_size": 38.0}}}, {"quantity": "the polar phase's e33, in C/m²", "methods_and_checks": ["DFT, for one domain at 0 K, from structures that the learned potential PET-MAD proposed. Each functional has its own relaxations. Signs are for an axis along the polarisation, as counted from the fluorite structure. This quantity wasn't checked against measurements in HfO2 or ZrO2."], "members": [{"member": "in quasi-random arrangement 1", "note": "Its own record lists a doubt. Of two searches for the stress-free polar phase, before any neutral vacancy was added, the less distorted cell was kept, which lay 17% of the way to another phase or variant. The other, at 26%, was 27 meV per formula unit lower in r²SCAN+rVV10.", "r²SCAN": -2.43, "PBEsol": -2.36, "LDA": -2.09, "HSE06": -2.35}, {"member": "in quasi-random arrangement 2", "r²SCAN": -1.34, "LDA": -1.77, "HSE06": -1.26}, {"member": "in quasi-random arrangement 3", "note": "In r²SCAN and HSE06 the polar cell lies 31 to 33% of the way from the pure phase to the tetragonal phase, so its piezoelectric constants can be far from an undistorted one's.", "r²SCAN": -2.04, "PBEsol": -2.1, "LDA": -2.92, "HSE06": -2.03}, {"member": "clustered on neighbouring sites", "r²SCAN": -1.41, "PBEsol": -1.48, "LDA": -1.61, "HSE06": -1.44}, {"member": "filling adjacent cation planes in turn, normal to the polar phase's a axis", "note": "In r²SCAN and HSE06 the polar cell lies 26 to 29% of the way from the pure phase to the tetragonal phase, so its piezoelectric constants can be far from an undistorted one's.", "r²SCAN": -2.03, "PBEsol": -2.14, "LDA": -3.04, "HSE06": -2.74}, {"member": "filling adjacent cation planes in turn, normal to the polar phase's b axis", "r²SCAN": -1.43, "PBEsol": -1.43, "LDA": -1.47, "HSE06": -1.62}, {"member": "filling adjacent cation planes in turn, normal to the polar phase's c axis", "r²SCAN": -1.1, "PBEsol": -1.13, "LDA": -1.09, "HSE06": -1.3}]}, {"quantity": "the polar phase's d33 with its plane clamped, in pm/V", "methods_and_checks": ["DFT, for one domain at 0 K, from structures that the learned potential PET-MAD proposed. Each functional has its own relaxations. Signs are for an axis along the polarisation, as counted from the fluorite structure. This quantity wasn't checked against measurements in HfO2 or ZrO2."], "members": [{"member": "in quasi-random arrangement 1", "note": "Its own record lists a doubt. Of two searches for the stress-free polar phase, before any neutral vacancy was added, the less distorted cell was kept, which lay 17% of the way to another phase or variant. The other, at 26%, was 27 meV per formula unit lower in r²SCAN+rVV10. The polar phase's softest strain has a modulus of 45 GPa in r²SCAN+rVV10, 29 GPa in r²SCAN, 42 GPa in PBEsol, 55 GPa in LDA and 26 GPa in HSE06, so the constants d that involve it are uncertain.", "r²SCAN": -7.33, "PBEsol": -7.17, "LDA": -5.83, "HSE06": -6.95}, {"member": "in quasi-random arrangement 2", "note": "Its own record lists a doubt. The polar phase's softest strain has a modulus of 43 GPa in r²SCAN+rVV10, 37 GPa in r²SCAN, 40 GPa in PBEsol, 18 GPa in LDA and 40 GPa in HSE06, so the constants d that involve it are uncertain.", "r²SCAN": -4.85, "PBEsol": -5.12, "LDA": -11.12, "HSE06": -4.17}, {"member": "in quasi-random arrangement 3", "note": "In r²SCAN and HSE06 the polar cell lies 31 to 33% of the way from the pure phase to the tetragonal phase, so its piezoelectric constants can be far from an undistorted one's. The polar phase's softest strain has a modulus of 30 GPa in r²SCAN+rVV10, 18 GPa in r²SCAN, 23 GPa in PBEsol, 38 GPa in LDA and 19 GPa in HSE06, so the constants d that involve it are uncertain.", "r²SCAN": -5.99, "PBEsol": -6.07, "LDA": -8.04, "HSE06": -6.24}, {"member": "clustered on neighbouring sites", "r²SCAN": -3.8, "PBEsol": -4.18, "LDA": -4.31, "HSE06": -3.89}, {"member": "filling adjacent cation planes in turn, normal to the polar phase's a axis", "note": "In r²SCAN and HSE06 the polar cell lies 26 to 29% of the way from the pure phase to the tetragonal phase, so its piezoelectric constants can be far from an undistorted one's. The polar phase's softest strain has a modulus of 48 GPa in r²SCAN+rVV10, 38 GPa in r²SCAN, 42 GPa in PBEsol, 36 GPa in LDA and 18 GPa in HSE06, so the constants d that involve it are uncertain.", "r²SCAN": -5.75, "PBEsol": -6.68, "LDA": -11.89, "HSE06": -9.2}, {"member": "filling adjacent cation planes in turn, normal to the polar phase's b axis", "r²SCAN": -3.97, "PBEsol": -4.18, "LDA": -4.12, "HSE06": -4.49}, {"member": "filling adjacent cation planes in turn, normal to the polar phase's c axis", "note": "Its own record lists a doubt. The polar phase's softest strain has a modulus of 38 GPa in r²SCAN+rVV10, 30 GPa in r²SCAN, 31 GPa in PBEsol, 51 GPa in LDA and 16 GPa in HSE06, so the constants d that involve it are uncertain.", "r²SCAN": -3.01, "PBEsol": -3.14, "LDA": -2.78, "HSE06": -4.63}]}, {"quantity": "the tetragonal phase's mean static permittivity", "methods_and_checks": ["DFT, for one domain at 0 K, from structures that the learned potential PET-MAD proposed. Each functional has its own relaxations. Against measurements, the static permittivity of stress-free cells in r²SCAN+rVV10 had errors of −31 to +145% (8 values) in HfO2 and its alloys and −11 to +27% (6 values) in ZrO2 and its alloys."], "members": [{"member": "in quasi-random arrangement 1", "note": "In every method the tetragonal cell has distorted with the cell's own period, and only 38 to 43% of the Hf and Zr that could have eight bonds keep them. That can halve its permittivity.", "r²SCAN+rVV10": 32.1, "r²SCAN": 29.6, "PBEsol": 32.3, "LDA": 26.4, "HSE06": 27.8}, {"member": "in quasi-random arrangement 2", "note": "In every method the tetragonal cell has distorted with the cell's own period, and only 38 to 48% of the Hf and Zr that could have eight bonds keep them. That can halve its permittivity.", "r²SCAN+rVV10": 25.3, "r²SCAN": 26.0, "PBEsol": 27.7, "LDA": 27.4, "HSE06": 25.0}, {"member": "in quasi-random arrangement 3", "note": "In every method the tetragonal cell has distorted with the cell's own period, and only 48 to 52% of the Hf and Zr that could have eight bonds keep them. That can halve its permittivity.", "r²SCAN+rVV10": 25.6, "r²SCAN": 26.4, "PBEsol": 27.5, "LDA": 25.6, "HSE06": 25.1}, {"member": "clustered on neighbouring sites", "note": "In every method the tetragonal cell has distorted with the cell's own period, and only 33 to 57% of the Hf and Zr that could have eight bonds keep them. That can halve its permittivity.", "r²SCAN+rVV10": 26.6, "r²SCAN": 26.7, "PBEsol": 28.4, "LDA": 31.3, "HSE06": 24.4}, {"member": "filling adjacent cation planes in turn, normal to the polar phase's a axis", "note": "In every method the tetragonal cell has distorted with the cell's own period, and only 48 to 57% of the Hf and Zr that could have eight bonds keep them. That can halve its permittivity. In r²SCAN+rVV10 the tetragonal cell would deform if it were wholly free, so its permittivity is only that of a held cell. The other methods weren't tested for that.", "PBEsol": 30.7, "LDA": 31.6, "HSE06": 26.3}, {"member": "filling adjacent cation planes in turn, normal to the polar phase's b axis", "note": "In every method the tetragonal cell has distorted with the cell's own period, and only 57 to 76% of the Hf and Zr that could have eight bonds keep them. That can halve its permittivity.", "r²SCAN+rVV10": 33.0, "r²SCAN": 32.4, "PBEsol": 33.9, "LDA": 34.9, "HSE06": 28.0}, {"member": "filling adjacent cation planes in turn, normal to the polar phase's c axis", "note": "In every method the tetragonal cell has distorted with the cell's own period, and only 33 to 67% of the Hf and Zr that could have eight bonds keep them. That can halve its permittivity.", "r²SCAN+rVV10": 25.2, "r²SCAN": 24.1, "PBEsol": 24.7, "LDA": 27.5, "HSE06": 23.8}]}, {"quantity": "the monoclinic phase's mean static permittivity", "methods_and_checks": ["DFT, for one domain at 0 K, from structures that the learned potential PET-MAD proposed. Each functional has its own relaxations. Against measurements, the static permittivity of stress-free cells in r²SCAN+rVV10 had errors of −31 to +145% (8 values) in HfO2 and its alloys and −11 to +27% (6 values) in ZrO2 and its alloys."], "members": [{"member": "in quasi-random arrangement 1", "r²SCAN+rVV10": 17.2, "r²SCAN": 17.9, "PBEsol": 18.1, "LDA": 17.2, "HSE06": 17.3}, {"member": "in quasi-random arrangement 2", "r²SCAN+rVV10": 16.7, "r²SCAN": 17.1, "PBEsol": 17.6, "LDA": 16.8, "HSE06": 16.6}, {"member": "in quasi-random arrangement 3", "r²SCAN+rVV10": 16.9, "r²SCAN": 17.2, "PBEsol": 17.9, "LDA": 17.2, "HSE06": 16.7}, {"member": "clustered on neighbouring sites", "r²SCAN+rVV10": 16.7, "r²SCAN": 17.2, "PBEsol": 17.4, "LDA": 16.6, "HSE06": 17.0}, {"member": "filling adjacent cation planes in turn, normal to the polar phase's a axis", "r²SCAN+rVV10": 17.1, "r²SCAN": 17.2, "PBEsol": 17.9, "LDA": 17.2, "HSE06": 17.3}, {"member": "filling adjacent cation planes in turn, normal to the polar phase's b axis", "r²SCAN+rVV10": 16.5, "r²SCAN": 16.7, "PBEsol": 17.3, "LDA": 16.6, "HSE06": 16.1}, {"member": "filling adjacent cation planes in turn, normal to the polar phase's c axis", "r²SCAN+rVV10": 17.0, "r²SCAN": 17.4, "PBEsol": 17.8, "LDA": 17.0, "HSE06": 16.9}], "agreement": {"margin": 0.2, "all methods": {"on_each_member's_sign": {"agree": 7, "disagree": 0}, "on_each_pair's_order": {"agree": 6, "disagree": 1, "too_close_to_tell": 14}}, "r²SCAN against r²SCAN+rVV10": {"on_each_member's_sign": {"agree": 7, "disagree": 0}, "on_each_pair's_order": {"agree": 8, "disagree": 0, "too_close_to_tell": 13}, "mean_difference": 0.371, "mean_absolute_difference_as_percent_of_the_mean_size": 2.2, "mean_absolute_difference_in_changes_between_members_as_percent_of_their_mean_size": 78.1}, "PBEsol against r²SCAN+rVV10": {"on_each_member's_sign": {"agree": 7, "disagree": 0}, "on_each_pair's_order": {"agree": 9, "disagree": 0, "too_close_to_tell": 12}, "mean_difference": 0.843, "mean_absolute_difference_as_percent_of_the_mean_size": 5.0, "mean_absolute_difference_in_changes_between_members_as_percent_of_their_mean_size": 37.5}, "LDA against r²SCAN+rVV10": {"on_each_member's_sign": {"agree": 7, "disagree": 0}, "on_each_pair's_order": {"agree": 9, "disagree": 0, "too_close_to_tell": 12}, "mean_difference": 0.0714, "mean_absolute_difference_as_percent_of_the_mean_size": 0.6, "mean_absolute_difference_in_changes_between_members_as_percent_of_their_mean_size": 46.9}, "HSE06 against r²SCAN+rVV10": {"on_each_member's_sign": {"agree": 7, "disagree": 0}, "on_each_pair's_order": {"agree": 10, "disagree": 0, "too_close_to_tell": 11}, "mean_difference": -0.0286, "mean_absolute_difference_as_percent_of_the_mean_size": 1.2, "mean_absolute_difference_in_changes_between_members_as_percent_of_their_mean_size": 96.9}}}]}